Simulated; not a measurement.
{"formula": "V5Zn2Ga2", "space_group": "C2/m", "property": "orbital make-up of the electronic states", "method": {"name": "r²SCAN, with Löwdin's projections of the states", "program": "our DFT code", "known_error": "In our tests on 61 crystals, our DFT code and VASP agreed within 0.05 eV on a centre and 1 point on a share nine times in ten, but another choice of orbitals often changes a share by 10 to 60% of itself, and typically moves a centre by 0.1 eV, or by 0.3 for an early metal's d and 0.7 for a metal's p."}, "notes": ["Our DFT code projects the states on free atoms' orbitals, made orthogonal by Löwdin's method, and our own script averages over energy, so counts and shares are approximate.", "A shell's centre is the mean energy of the middle 80% of its filled states, over all its element's atoms, and its marks are the means around their 10% and 90% points. Its count includes its share of the bonds, so a formally empty shell has one too.", "In our tests against measurement (in arXiv:1505.05245 and arXiv:2007.11150), r²SCAN put the d states of Zn and Cd 1.6 to 3.2 eV too high.", "Energies are from the Fermi level, and states are counted down to −17 eV. A shell may have gaps between its marks, so its centre is a mean and needn't be a level. Weight in a distant band can pull a mark far out, and the centre too.", "Densities of states are of both spins, and are converged to about 5%, except beside narrow peaks and in dips. Those at the Fermi level are averaged over about 0.1 eV, so beside a steep edge they take in its tail.", "The rest of the states lies in shells that aren't named, such as most elements' outer s, or in no orbital, as between the atoms. Most metals' empty p shells aren't projected on, so their neighbours' counts and shares take in part of that weight.", "The remaining notes are on the crystal's structure and ground state.", "r²SCAN can give a metal moments that are too large, or that the real one lacks, and can choose the wrong order."], "values": {"filled_shells": {"V 3d": {"electrons_per_atom": 4.0, "centre_eV": -1.34, "lower_mark_eV": -3.4, "upper_mark_eV": -0.3}, "Zn 3d": {"electrons_per_atom": 9.9, "centre_eV": -7.47, "lower_mark_eV": -7.8, "upper_mark_eV": -7.1}, "Ga 4s": {"electrons_per_atom": 1.3, "centre_eV": -7.07, "lower_mark_eV": -9.4, "upper_mark_eV": -3.2}, "Ga 4p": {"electrons_per_atom": 2.9, "centre_eV": -3.18, "lower_mark_eV": -6.9, "upper_mark_eV": -0.9}}, "states_at_the_fermi_level_per_eV_per_atom": 0.62, "mean_states_per_eV_per_atom_in_ranges_from_the_fermi_level": {"−1.5 to 0 eV": 1.14, "−0.3 to 0 eV": 0.73, "0 to 0.3 eV": 0.54, "0 to 1.5 eV": 0.48}, "shares_at_the_fermi_level_percent": {"V 3d": 84, "Ga 4p": 5, "Ga 4s": 1, "Zn 3d": 1, "the rest": 10}, "states_at_the_fermi_level_per_eV_per_atom_of_its_element": {"V 3d": 0.93, "Zn 3d": 0.016, "Ga 4s": 0.019, "Ga 4p": 0.15}}, "structure": {"cell": {"a": 12.674, "b": 4.149, "c": 5.218, "beta": 112.21}, "sites": [["V", "2a", 0, 0, 0], ["V", "4i", 0.1117, 0, 0.6522], ["V", "4i", 0.4327, 0, 0.6479], ["Zn", "4i", 0.2182, 0, 0.3032], ["Ga", "4i", 0.3566, 0, 0.0415]], "relaxed_in": "r²SCAN", "starting_structure": "a calculated one from the Alexandria database"}, "ground_state": {"method": "r²SCAN", "program": "our DFT code", "energy_above_hull_meV_per_atom": 91, "magnetic_order": "antiferromagnetic"}, "notes_on_the_results": {"notes": ["Within 1.5 eV of the Fermi level the density of states, per eV and atom and averaged over about 0.1 eV, is highest (1.56) at −1.05 eV. It stays above half of that from −1.58 to −0.23 eV, which reaches beyond those 1.5 eV. Within 1.5 eV of the Fermi level it is lowest (0.18) at +0.65 eV."]}, "run_times": {"this_property": ["Our DFT code, r²SCAN single point with density of states (18 atoms, 9×9×9 k-mesh, 17×17×17 k-mesh for the density of states, spin-polarised): 6.6 min on 16 vCPUs (AMD EPYC)."]}}